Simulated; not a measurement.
{"material": "amorphous Hf₆₄La₃₆ oxynitride with 28% N", "family": "amorphous high-κ oxides", "design": {"base": "La", "second": "Hf", "second_percent": 64, "third": null, "third_percent": 0, "fourth": null, "fourth_percent": 0, "nitrogen": 28}, "nominal_atomic_percent": {"Hf": 24.65, "La": 13.86, "N": 17.22, "O": 44.27}, "method": "One cell of this glass, which learned potentials quenched from the melt and DFT then relaxed. One cell's values scatter about the glass's. Springs kept the hot anions from pairing. So fast a quench leaves more disorder than a real glass has, and the composition may really crystallise or unmix. VASP then calculated the cells in r²SCAN+rVV10 at one k-point, without spin. A learned potential proposes how the ions follow a strain or a field, and directions in which it slides are pinned. That can leave one cell's modulus a fifth too high. The moduli are Voigt's averages, an upper bound. Neighbours are counted within 1.32 times the cation's usual distance to its three nearest anions, and their means are over the cations. The mean bond length averages each kind of bond's median. The formation energy is from the elements' crystals and molecules, with no correction. The electrons' responses are plain r²SCAN's. The spectrum is of independent electrons on a finer mesh, with the empty bands raised by HSE06's shift. Tauc's line is fitted where α is 30,000 to 200,000 per cm, and no gap is given where it ends well below the cells' lowest transitions. The index is at 633 nm, from ε∞ in a finite field, with that spectrum's dispersion.", "check_against_measurements": {"summary": "Against measurements on dense films and bulk glasses of oxides and oxynitrides, this method's mean error, and its root-mean-square error in a change, were: density 1% low and 5% (45 cases); Young's modulus 18% low and 21% (29 cases); index 1% high and 3% (34 cases); dielectric constant κ 3% low and 37% (76 cases); Tauc gap 13% low and 23% (31 cases, and 1 with no value). Over amorphous materials of all sorts, they were 1% high and 2% for 50 bond lengths, and 1% high and 13% for 53 coordination numbers. No formation energy or thermal conductivity was compared.", "properties": {"density": {"bar": "met", "least_change_taken_as_resolved": "12%"}, "Young's modulus": {"bar": "missed, with an error in a change of 21% (23% among films), against a bar of 11% and 64% for predicting no change", "least_change_taken_as_resolved": "26%"}, "refractive index": {"bar": "missed, with an error in a change of 4.1% among films, against a bar of 3.5% and 19% for predicting no change", "least_change_taken_as_resolved": "7%"}, "dielectric constant κ": {"bar": "missed, with an error in a change of 37% (45% among films), against a bar of 15% and 90% for predicting no change", "least_change_taken_as_resolved": "57%"}, "Tauc gap": {"bar": "missed, with an error in a change of 23%, against a bar of 9% and 39% for predicting no change", "least_change_taken_as_resolved": "26%"}, "mean bond length": {"bar": "missed, with an error in a change of 2.7% among films, against a bar of 2% and 22% for predicting no change", "least_change_taken_as_resolved": "4%"}, "mean coordination number": {"bar": "missed, with an error in a change of 13% (15% among films), against a bar of 10% and 69% for predicting no change", "least_change_taken_as_resolved": "17%"}}}, "known_limit": "In the comparison with measurements, five of nine films with much La or Zr had a calculated κ of 1.6 to 1.8 times the measured one, though two of LaLuO₃ had a third too little. So a rise in κ that comes from adding either may not be real.", "atoms_in_the_cell": {"Hf": 25, "La": 14, "N": 18, "O": 44}, "density_g_per_cm3": 8.361, "youngs_modulus_gpa": 119.371, "mean_coordination": 6.026, "mean_bond_length_angstrom": 2.285, "formation_energy_ev_per_atom": -3.13, "static_dielectric_constant": 23.096, "refractive_index": 2.275, "tauc_gap_ev": 3.609, "bulk_modulus_gpa": 110.798, "shear_modulus_gpa": 45.201, "electronic_dielectric_constant": 4.925, "hse06_gap_between_levels_at_gamma_ev": 3.475, "failures": [], "structure_from_the_learned_potential": {"cubic_cell_side_angstrom": 11.349, "positions_angstrom": {"Hf": [[3.629, 0.06, 0.332], [4.953, 2.256, 2.647], [6.197, 9.398, 7.547], [4.111, 4.353, 8.473], [5.255, 1.291, 8.655], [0.577, 9.558, 6.856], [2.318, 7.234, 6.176], [9.48, 2.273, 3.237], [10.585, 7.83, 4.441], [1.822, 2.029, 2.754], [3.394, 9.88, 8.668], [6.801, 2.664, 0.108], [8.492, 10.482, 4.999], [9.706, 4.876, 5.385], [3.507, 3.806, 0.057], [7.354, 0.249, 2.136], [6.21, 5.484, 10.215], [10.978, 1.536, 5.99], [7.092, 4.559, 2.467], [11.284, 0.183, 1.266], [4.047, 7.595, 10.949], [10.37, 2.763, 11.19], [9.364, 8.861, 1.761], [9.133, 6.01, 11.102], [6.446, 9.377, 10.608]], "La": [[6.693, 1.961, 5.655], [5.838, 8.668, 2.848], [0.37, 9.035, 10.21], [0.244, 5.124, 2.394], [3.426, 10.876, 5.386], [9.32, 7.528, 7.812], [8.776, 11.346, 8.957], [1.933, 9.015, 2.677], [0.811, 5.352, 8.763], [8.659, 3.514, 8.364], [6.148, 5.915, 5.792], [3.832, 5.57, 2.813], [2.849, 3.638, 5.669], [1.391, 1.557, 8.875]], "N": [[3.592, 0.462, 9.764], [11.065, 7.923, 2.406], [5.11, 3.916, 1.531], [11.137, 2.313, 1.869], [2.718, 5.404, 7.355], [4.123, 5.629, 10.374], [2.831, 9.026, 6.89], [9.179, 1.048, 4.91], [5.038, 8.754, 9.216], [6.69, 11.009, 3.886], [4.86, 10.968, 7.341], [5.483, 3.217, 10.018], [8.561, 2.131, 10.603], [1.159, 8.466, 4.876], [7.479, 4.659, 0.426], [4.449, 2.68, 7.264], [7.405, 2.361, 2.441], [3.129, 1.941, 1.25]], "O": [[11.342, 1.019, 10.774], [10.975, 3.441, 9.456], [4.704, 9.66, 0.5], [6.536, 11.28, 9.882], [7.391, 9.777, 1.162], [9.007, 4.412, 3.279], [10.375, 9.56, 8.372], [11.294, 5.908, 4.582], [8.922, 6.722, 5.48], [2.208, 4.898, 1.045], [1.376, 10.512, 8.593], [10.139, 1.475, 7.741], [10.218, 5.025, 7.306], [2.51, 8.369, 9.972], [1.118, 0.126, 2.963], [10.22, 10.027, 0.342], [2.0, 3.913, 3.487], [0.524, 7.464, 7.41], [8.698, 8.909, 3.639], [3.561, 7.506, 1.601], [3.745, 6.319, 4.969], [7.735, 8.976, 9.051], [2.516, 3.513, 9.644], [10.777, 3.129, 4.67], [5.865, 5.371, 8.136], [1.757, 10.539, 0.609], [1.133, 2.681, 6.807], [6.225, 6.225, 3.254], [3.469, 1.651, 4.018], [3.983, 9.594, 3.625], [7.928, 3.97, 6.025], [10.434, 4.729, 0.457], [7.744, 10.542, 6.819], [9.407, 0.213, 2.287], [5.63, 0.94, 1.108], [5.542, 3.599, 4.176], [10.103, 9.362, 5.784], [8.136, 5.804, 9.359], [7.178, 1.725, 7.874], [10.531, 6.952, 9.951], [6.138, 7.314, 11.204], [6.206, 8.137, 6.057], [8.544, 7.251, 1.101], [0.945, 0.031, 5.965]]}}, "structure_relaxed_by_dft": {"cubic_cell_side_angstrom": 11.351, "positions_angstrom": {"Hf": [[3.646, 0.093, 0.353], [4.958, 2.309, 2.691], [6.226, 9.415, 7.603], [4.062, 4.384, 8.485], [5.206, 1.311, 8.656], [0.57, 9.564, 6.873], [2.304, 7.238, 6.163], [9.482, 2.288, 3.212], [10.631, 7.808, 4.449], [1.816, 2.011, 2.761], [3.389, 9.884, 8.684], [6.769, 2.598, 0.075], [8.496, 10.452, 5.042], [9.731, 4.867, 5.36], [3.519, 3.817, 0.067], [7.344, 0.247, 2.175], [6.223, 5.499, 10.179], [10.977, 1.517, 5.963], [7.179, 4.621, 2.349], [11.256, 0.196, 1.264], [4.078, 7.607, 10.941], [10.371, 2.752, 11.145], [9.375, 8.731, 1.773], [9.137, 6.007, 11.076], [6.459, 9.429, 10.657]], "La": [[6.686, 1.912, 5.651], [5.791, 8.637, 2.79], [0.363, 9.09, 10.213], [0.243, 5.125, 2.359], [3.404, 10.86, 5.381], [9.303, 7.56, 7.781], [8.787, 0.042, 8.987], [1.949, 9.02, 2.612], [0.773, 5.355, 8.75], [8.622, 3.536, 8.327], [6.172, 5.868, 5.765], [3.849, 5.576, 2.835], [2.858, 3.621, 5.646], [1.385, 1.581, 8.848]], "N": [[3.573, 0.476, 9.784], [11.103, 7.818, 2.404], [5.149, 3.944, 1.551], [11.163, 2.33, 1.827], [2.696, 5.402, 7.345], [4.15, 5.654, 10.346], [2.811, 9.013, 6.918], [9.195, 1.009, 4.867], [5.047, 8.778, 9.268], [6.704, 10.975, 3.932], [4.848, 10.955, 7.363], [5.44, 3.206, 10.043], [8.554, 2.156, 10.555], [1.174, 8.507, 4.856], [7.499, 4.621, 0.333], [4.335, 2.651, 7.323], [7.361, 2.404, 2.521], [3.146, 1.976, 1.262]], "O": [[11.268, 0.96, 10.722], [10.976, 3.419, 9.408], [4.726, 9.69, 0.541], [6.539, 11.349, 9.972], [7.421, 9.751, 1.206], [9.071, 4.44, 3.22], [10.378, 9.596, 8.376], [11.348, 5.889, 4.598], [8.943, 6.7, 5.455], [2.247, 4.962, 1.043], [1.386, 10.532, 8.589], [10.106, 1.482, 7.698], [10.194, 5.028, 7.291], [2.505, 8.392, 10.017], [1.06, 0.107, 2.962], [10.238, 9.961, 0.434], [2.017, 3.897, 3.45], [0.493, 7.463, 7.367], [8.804, 8.935, 3.641], [3.665, 7.53, 1.623], [3.771, 6.372, 4.984], [7.748, 9.041, 9.103], [2.481, 3.56, 9.674], [10.78, 3.108, 4.643], [5.879, 5.302, 8.107], [1.771, 10.582, 0.616], [1.119, 2.668, 6.779], [6.24, 6.194, 3.252], [3.427, 1.585, 4.019], [3.964, 9.594, 3.608], [7.94, 3.94, 5.954], [10.464, 4.732, 0.373], [7.739, 10.606, 6.858], [9.377, 0.335, 2.211], [5.631, 0.952, 1.154], [5.327, 3.553, 4.328], [10.084, 9.307, 5.839], [8.148, 5.853, 9.32], [7.13, 1.753, 7.87], [10.526, 7.015, 9.973], [6.174, 7.324, 11.195], [6.398, 8.07, 6.204], [8.52, 7.088, 1.216], [0.949, 0.016, 5.971]]}}, "run_times": ["melt and quench on the learned potential PET-MAD-S 1.6, 6 runs (99 to 104 atoms): 4,141 to 6,864 s each on 4 vCPUs (AMD EPYC, Intel Xeon).", "r²SCAN+rVV10 relaxation in VASP, 6 runs (99 to 104 atoms): 652 to 3,000 s each on 16 vCPUs (AMD EPYC, Intel Xeon).", "r²SCAN response to a field in VASP, 4 runs (99 to 104 atoms): 2,577 to 4,307 s each on 16 vCPUs (AMD EPYC, Intel Xeon).", "r²SCAN+rVV10 force constants in VASP, 4 runs (99 to 104 atoms): 826 to 1,450 s each on 16 vCPUs (AMD EPYC).", "r²SCAN+rVV10 elastic constants in VASP, 6 runs (99 to 104 atoms): 1,411 to 3,873 s each on 16 vCPUs (AMD EPYC, Intel Xeon).", "HSE06 levels in VASP, 4 runs (99 to 104 atoms): 346 to 534 s each on 16 vCPUs (AMD EPYC, Intel Xeon).", "r²SCAN optical spectrum in VASP, 4 runs (99 to 104 atoms): 839 to 1,991 s each on 16 vCPUs (AMD EPYC, Intel Xeon)."]}